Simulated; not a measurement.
{"formula": "Eu9MgB20O41S2", "space_group": "P6_3/m", "property": "the elastic constants, and the bulk, shear and Young's moduli", "method": {"name": "small strains, starting from the crystal as relaxed in BLYP", "program": "our DFT code", "run_in": "BLYP", "as_run": ["Our DFT code strained the relaxed crystal, in BLYP."], "in_general": "The cell is strained slightly along each independent direction, its atoms are relaxed, and the elastic constants are read from the stresses, in the ground state's own method and magnetic order. The moduli are Hill's means for a dense polycrystal at 0 K. They say how a perfect crystal gives at first, and nothing of when it yields or breaks. Our DFT code, VASP or ABINIT gives the forces and stresses, and our own scripts fit the constants to them. Outside our DFT code they also relax the atoms, and they correct VASP's stress for its cutoff.", "caveats": ["The ground state's runs didn't search the filling of the open d or f shell, so a state of lower energy, perhaps with a gap, may have been missed."]}, "notes": ["Our DFT code strained the relaxed crystal, in BLYP."], "structure": {"cell": {"a": 8.433, "c": 25.492}, "sites": [["Eu", "6h", 0.0847, 0.3193, 0.25], ["Eu", "12i", 0.1128, 0.7698, 0.6005], ["Mg", "2b", 0, 0, 0], ["B", "4f", "1/3", "2/3", 0.5261], ["B", "12i", 0.1375, 0.5026, 0.7], ["B", "12i", 0.1344, 0.7288, 0.0404], ["B", "12i", 0.1456, 0.6293, 0.1354], ["O", "4f", "1/3", "2/3", 0.5831], ["O", "6h", 0.423, 0.3917, 0.25], ["O", "12i", 0.0258, 0.3976, 0.6559], ["O", "12i", 0.0802, 0.8538, 0.0529], ["O", "12i", 0.1166, 0.5992, 0.077], ["O", "12i", 0.1808, 0.6969, 0.6962], ["O", "12i", 0.1864, 0.4831, 0.1525], ["O", "12i", 0.2016, 0.7277, 0.5093], ["S", "4e", 0, 0, 0.1854]], "relaxed_in": "BLYP", "starting_structure": "a measured one from the Crystallography Open Database"}, "values": {"bulk_modulus_in_GPa": null, "shear_modulus_in_GPa": null, "Young's_modulus_in_GPa": null}, "notes_on_the_results": {"notes": ["Stiffness: no result. A strained cell's electrons did not reach self-consistency."]}, "run_times": {"this_calculation": ["Our DFT code, BLYP relaxation in a fixed cell for the elastic constants, 2 runs (146 atoms, 50 k-points, spin-polarised, 9 steps): 96 min to 1.7 h each on 16 vCPUs (Intel Xeon).", "Our DFT code, BLYP relaxation in a fixed cell for the elastic constants, with its SCF unconverged, 6 runs (146 atoms, 50 k-points, spin-polarised): 51 min to 3.3 h each on 32 vCPUs, summing to 10 h.", "Together these used 382 vCPU-hours."]}}